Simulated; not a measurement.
{"material": "amorphous In₂O₃", "defect": "interstitial Cu", "method": "These results are calculated by density functional theory, in the hybrid HSE06 unless a key names another functional. The film is modelled by 6 periodic cells, with no surface, which were chosen from 8 for a low energy and a wide gap. First the learned potential PET-MAD-S 1.6 quenched them from the melt at about 60 K/ps, with springs to keep hot anions from pairing. r²SCAN then aged each by keeping whichever of over 100 local disturbances lowered it, and r²SCAN+rVV10 relaxed it to zero stress. Plain r²SCAN then relaxed its atoms once more. Each site is a random hollow of a cell. The film only relaxes about the defect, and isn't melted or annealed with it, so an impurity that was there during growth may be bonded otherwise. The search can move the defect by a bond or more, and to another place at each charge. Our plane-wave PAW DFT code relaxed each charge at fixed volume and spin, first in r²SCAN (500 eV) from distorted starts and from the neighbouring charges' structures, and then in HSE06 (450 eV) from the best of those, at the k-point (¼, ¼, ¼), with Γ too for the band edges. Spin–orbit coupling and zero-point motion are left out. Charged cells have Kumagai and Oba's correction, and vertical levels that of Gake et al., both in our own code, with the film's dielectric constants from perturbation theory in r²SCAN, at Γ in one to three of its cells.", "known_error": "In our tests, mostly on vacancies, H and main-group guests in oxides and nitrides, a site's thermodynamic level in HSE06 moved by 0.05 eV in VASP at the same structures (root mean square), by 0.2 in a cell four times as large, and by 0.2 with 60% more starts, which moved a mean of six sites by 0.1. Most hardly moved, and a few by 1 eV or more. Those starts moved HSE06's vertical levels by 0.4 eV, and formation energies in both HSE06 and r²SCAN by 0.2, apart from two sites in Si₃N₄. Where we compared them, HSE06's gaps of such cells lay from about 1.5 eV under measured ones (SiO₂ and AlN) to about 1 over (Nb₂O₅), so whether a level near an edge is in a real film's gap isn't settled.", "check_against_measurements": "In HSE06, eleven vertical levels in amorphous oxides were 0.9 eV from measured absorption, photoemission and detrapping energies (root mean square), which misses our bar of 0.6, though an absorption also has the attraction that these leave out. The error in a change was 1.2 eV, against 2.1 for predicting none. HSE06's thermodynamic levels in two silicate glasses failed against redox potentials in melts: under 80% of pairs were in order, and changes were worse than predicting none. A melt compensates each charge and these cells don't, and the errors follow the defect's charge, by about 1 eV for each unit.", "definitions": "A level is the Fermi level at which two relaxed charges are equal in energy, whatever barrier lies between them. A vertical level keeps the atoms of its first charge, and has no attraction between electron and hole. Each method's edges are its own highest filled and lowest empty levels of the same cell with nothing added. They can be tail states, and they and the film's own traps can lie on the miscoordinated atoms that a fast quench leaves. U is the level at which a charge gains an electron less that at which it loses one. It is given only at sites where every carrier is on or beside the defect, and the spin on the Cu changes in both steps with no bond between anions made or broken, so its mean needn't be the difference of the mean levels. A carrier counts as spread if under about half of it lies in a sphere of 15 atoms' volume. So small a cell can't hold a shallow, hydrogen-like state. A state with no unpaired electron is spin-restricted. Each method has its own state of each charge, which is the lowest that it found, except that one with a spread carrier has to be 0.7 eV lower to count, and one with a carrier trapped elsewhere 0.5 eV. Charges that weren't tried can be lower, as the film itself can trap further carriers. A bond is any contact within 0.45 Å of the covalent radii's sum that no third atom bridges at over 80°. Formation energies have the Fermi level at the method's own valence edge, and exchange atoms with fcc Cu. They leave out what the glass itself gained, where undoing the defect shows a gain. If the Cu held all the change, its formal valence would be the charge. An atom's spin or share is that in its Voronoi cell.", "charges_tried": ["+3", "+2", "+1", "0", "−1"], "site": "5 of 6", "place_angstrom": [4.67, 10.26, 7.73], "the_host_cells_atoms_by_number_of_bonds_in_r2scan": {"In": {"4": 1, "5": 16, "6": 25}, "O": {"3": 18, "4": 45}}, "structure_before_relaxing_made_from_the_r2scan_host": {"lattice_angstrom": [[11.082, 0.088, -0.515], [0.084, 11.219, 0.023], [-0.516, 0.017, 11.372]], "positions_angstrom": {"In1": [3.21, 7.1, 1.6], "In2": [7.76, 7.06, 2.15], "In3": [7.23, 2.77, 7.62], "In4": [1.59, 1.68, 11.07], "In5": [4.67, 5.06, 7.81], "In6": [4.17, 2.0, 8.85], "In7": [0.44, 5.51, 0.31], "In8": [4.69, 6.57, 4.82], "In9": [-0.03, 9.4, 11.03], "In10": [6.62, 4.74, 10.38], "In11": [10.27, 2.87, 4.94], "In12": [2.03, 4.19, 6.14], "In13": [7.79, 0.8, 4.27], "In14": [5.88, 9.59, 2.87], "In15": [7.46, 8.31, 5.59], "In16": [10.37, 0.81, 7.76], "In17": [8.93, 3.39, 1.87], "In18": [9.41, 5.43, 7.63], "In19": [0.04, 0.72, 2.55], "In20": [10.26, 8.63, 7.57], "In21": [7.61, 4.67, 4.9], "In22": [3.17, 10.27, 1.17], "In23": [5.38, -0.2, 6.3], "In24": [1.41, 6.4, 8.99], "In25": [2.42, 9.97, 8.76], "In26": [5.77, 4.24, 2.2], "In27": [1.27, 4.18, 2.99], "In28": [5.88, 1.47, 0.74], "In29": [9.35, 2.78, 10.25], "In30": [10.54, 6.9, 4.77], "In31": [8.58, 10.85, 1.21], "In32": [5.67, 8.15, 8.27], "In33": [0.11, 8.11, 2.44], "In34": [7.49, 10.87, 8.99], "In35": [2.67, 9.39, 4.57], "In36": [10.71, 10.42, 4.84], "In37": [3.27, 1.39, 3.31], "In38": [5.89, 9.52, -0.27], "In39": [2.15, 0.8, 6.39], "In40": [2.9, 4.56, 11.06], "In41": [8.24, 7.45, 10.25], "In42": [4.92, 3.01, 5.35], "O43": [6.7, 10.21, 4.72], "O44": [1.82, 8.74, 1.4], "O45": [0.97, 8.45, 9.26], "O46": [10.6, 10.17, 0.95], "O47": [9.93, 4.34, 0.31], "O48": [9.5, 8.92, 5.66], "O49": [8.37, 2.82, 3.85], "O50": [9.68, 10.19, 8.94], "O51": [6.86, 9.66, 7.29], "O52": [3.96, 1.11, 5.29], "O53": [8.23, 4.2, 9.09], "O54": [4.55, 5.49, 1.16], "O55": [7.71, 6.32, 0.2], "O56": [0.66, 10.52, 7.33], "O57": [10.6, 7.63, -0.2], "O58": [1.55, 10.74, 10.7], "O59": [6.84, 0.37, 2.34], "O60": [4.86, 2.38, 2.39], "O61": [2.57, 0.8, 8.45], "O62": [7.72, 5.04, 2.74], "O63": [6.73, 0.17, 10.93], "O64": [2.75, 3.33, 4.2], "O65": [5.63, 3.45, 9.09], "O66": [1.21, 6.13, 2.27], "O67": [6.93, 8.95, 9.85], "O68": [3.42, 7.65, 3.67], "O69": [1.97, 0.9, 1.71], "O70": [6.42, 7.64, 3.71], "O71": [8.74, 7.32, 8.28], "O72": [9.57, 11.17, 3.2], "O73": [7.42, 9.04, 1.39], "O74": [0.33, 4.84, 4.98], "O75": [9.01, 3.77, 6.41], "O76": [10.92, 2.77, 2.84], "O77": [11.05, 2.01, 9.34], "O78": [1.33, 0.1, 4.44], "O79": [5.76, 7.34, 6.39], "O80": [4.69, 11.21, 0.14], "O81": [4.67, 8.66, 1.22], "O82": [0.08, 6.66, 7.31], "O83": [2.88, 4.98, 8.99], "O84": [5.43, 4.7, 4.19], "O85": [6.99, 3.3, 0.66], "O86": [9.53, 1.6, 0.71], "O87": [5.79, 12.0, 8.19], "O88": [5.74, 6.25, 9.14], "O89": [3.49, 2.55, 10.79], "O90": [9.59, 0.9, 5.74], "O91": [1.75, 3.68, 0.8], "O92": [9.65, 7.33, 2.91], "O93": [4.15, 9.03, 9.37], "O94": [0.89, 2.47, 6.62], "O95": [6.27, 4.3, 6.54], "O96": [0.7, 8.58, 4.52], "O97": [3.92, 10.51, 3.19], "O98": [3.43, 9.99, 6.46], "O99": [1.84, 6.4, 11.13], "O100": [6.57, 1.68, 5.75], "O101": [8.49, 1.46, 8.64], "O102": [3.35, 5.79, 6.27], "O103": [3.7, 3.16, 7.07], "O104": [-0.19, 5.17, 9.62], "O105": [8.58, 6.38, 5.56], "Cu106": [4.67, 10.26, 7.73]}}, "gap_in_hse06_ev": 2.21, "gap_in_r2scan_ev": 1.24, "levels": [{"charges": "+3/+2", "above_valence_edge_in_hse06_ev": 0.53, "below_conduction_edge_in_hse06_ev": 1.68, "above_valence_edge_in_r2scan_ev": 0.35}, {"charges": "+2/+1", "above_valence_edge_in_hse06_ev": 2.29, "below_conduction_edge_in_hse06_ev": -0.08, "above_valence_edge_in_r2scan_ev": 1.2, "notes_on_hse06": ["Here it lies above the conduction edge, so charge +1 is at best metastable."]}, {"charges": "+1/0", "above_valence_edge_in_hse06_ev": null, "below_conduction_edge_in_hse06_ev": null, "notes_on_hse06": ["Here there is no value, as a carrier is spread over the cell at charge 0."]}, {"charges": "0/−1", "above_valence_edge_in_hse06_ev": null, "below_conduction_edge_in_hse06_ev": null, "notes_on_hse06": ["Here there is no value, as a carrier is spread over the cell at charge 0 and −1."]}], "vertical_levels": [{"from_charge": "+3", "to_charge": "+2", "above_valence_edge_in_hse06_ev": 1.61, "below_conduction_edge_in_hse06_ev": 0.6}, {"from_charge": "+2", "to_charge": "+3", "above_valence_edge_in_hse06_ev": -0.54, "below_conduction_edge_in_hse06_ev": 2.75, "notes_on_hse06": ["Here it lies within the valence band."]}, {"from_charge": "+1", "to_charge": "+2", "above_valence_edge_in_hse06_ev": -0.2, "below_conduction_edge_in_hse06_ev": 2.42, "notes_on_hse06": ["Here it lies within the valence band."]}], "u_by_charge_in_hse06_ev": {"+2": 1.76}, "states_in_hse06": [{"charge": "+3", "unpaired_electrons": 0, "carriers": "on or beside the defect", "lowest_of_the_charges_tried_at_fermi_levels": "below 0.53 eV", "formation_energy_in_r2scan_ev": -3.56, "correction_included_in_hse06_ev": 1.53, "bonds_of_the_added_Cu": "O at 1.76, O at 1.82, O at 1.87, O at 1.88 Å", "other_minima": [{"uncorrected_energy_over_this_in_hse06_ev": 0.3, "unpaired_electrons": 2}], "unpaired_electrons_tried_in_either_method": [0, 2], "starts": {"HSE06": 2, "r²SCAN": 23}, "largest_force_ev_per_angstrom": 0.008, "relaxed_positions_of_atoms_that_moved_over_0.15_angstrom": {"In2": [7.98, 6.98, 2.24], "In3": [7.11, 2.67, 7.56], "In4": [1.21, 1.84, 11.19], "In5": [4.52, 4.63, 7.99], "In6": [4.08, 1.37, 9.22], "In7": [0.13, 5.47, 0.53], "In8": [4.84, 6.55, 4.67], "In9": [-0.06, 9.4, 11.25], "In10": [7.05, 4.74, 10.52], "In11": [10.27, 3.05, 4.89], "In12": [1.69, 4.62, 6.79], "In14": [6.02, 9.55, 2.59], "In15": [7.59, 8.44, 5.33], "In16": [10.28, 1.35, 7.51], "In18": [9.61, 5.16, 8.04], "In19": [0.14, 0.76, 2.77], "In20": [9.65, 8.93, 7.82], "In22": [3.41, 10.27, 0.77], "In23": [5.34, -0.2, 6.12], "In24": [1.42, 6.77, 9.03], "In25": [1.77, 10.05, 8.6], "In27": [1.42, 4.26, 3.13], "In28": [6.11, 1.36, 0.69], "In29": [8.73, 1.96, 10.26], "In30": [10.45, 6.81, 5.0], "In31": [8.78, 10.81, 1.27], "In32": [6.67, 7.37, 8.08], "In33": [0.24, 8.12, 2.59], "In34": [7.13, 10.59, 9.1], "In35": [2.76, 9.52, 4.28], "In37": [3.45, 1.37, 3.04], "In38": [5.41, 7.28, -0.52], "In39": [2.22, 1.46, 6.18], "In40": [2.61, 4.63, 10.91], "In41": [8.1, 8.03, 10.76], "In42": [4.78, 3.05, 5.23], "O44": [1.96, 8.8, 1.39], "O45": [0.34, 8.5, 9.41], "O46": [10.79, 10.21, 1.17], "O47": [9.45, 4.6, 0.32], "O48": [9.7, 8.73, 5.69], "O50": [9.03, 9.71, 9.78], "O51": [7.59, 9.23, 7.37], "O52": [3.97, 1.03, 5.1], "O53": [8.23, 3.77, 9.14], "O54": [4.52, 5.45, 1.02], "O55": [7.29, 6.5, 0.24], "O56": [-0.03, 10.52, 7.65], "O57": [10.53, 7.59, 0.13], "O59": [6.92, 0.2, 2.27], "O60": [5.06, 2.33, 2.23], "O61": [2.56, 0.59, 8.02], "O63": [7.19, 0.52, 10.86], "O64": [2.86, 3.13, 4.0], "O65": [5.46, 2.96, 8.95], "O66": [1.35, 6.15, 2.2], "O67": [6.25, 8.61, 9.76], "O70": [6.49, 7.72, 3.58], "O71": [8.59, 6.9, 8.74], "O73": [7.9, 8.9, 1.3], "O74": [0.49, 4.88, 5.03], "O77": [10.66, 1.92, 9.47], "O78": [1.33, 0.21, 4.61], "O79": [5.61, 7.65, 6.29], "O80": [4.8, 11.45, -0.28], "O81": [4.82, 8.59, 1.01], "O82": [0.13, 6.07, 7.38], "O83": [2.58, 4.98, 8.76], "O86": [9.65, 1.61, 0.92], "O87": [5.51, 11.37, 8.15], "O88": [5.61, 5.92, 9.26], "O89": [2.94, 2.65, 10.47], "O90": [9.62, 1.07, 5.55], "O91": [1.6, 3.82, 0.87], "O92": [9.84, 7.15, 3.05], "O93": [2.46, 8.23, 7.86], "O94": [0.63, 2.63, 6.91], "O96": [0.85, 8.73, 4.52], "O97": [4.05, 10.5, 2.86], "O98": [3.8, 9.63, 6.12], "O99": [2.73, 6.86, 10.75], "O101": [8.29, 1.09, 8.31], "O102": [3.59, 6.1, 6.49], "O103": [3.35, 3.28, 6.73], "O104": [0.1, 5.33, 9.94], "O105": [8.34, 6.45, 5.56], "Cu106": [3.84, 7.94, 6.79]}}, {"charge": "+2", "unpaired_electrons": 1, "carriers": "on or beside the defect", "lowest_of_the_charges_tried_at_fermi_levels": "above 0.53 eV", "formation_energy_in_r2scan_ev": -3.21, "correction_included_in_hse06_ev": 0.82, "bonds_of_the_added_Cu": "O at 1.83, O at 1.90, O at 2.00, O at 2.04 Å", "atoms_with_most_spin": [{"atom": "Cu106", "spin": 0.73}], "unpaired_electrons_tried_in_either_method": [1], "starts": {"HSE06": 2, "r²SCAN": 18}, "largest_force_ev_per_angstrom": 0.053, "relaxed_positions_of_atoms_that_moved_over_0.15_angstrom": {"In2": [7.96, 6.98, 2.23], "In3": [7.08, 2.65, 7.58], "In4": [1.19, 1.84, 11.2], "In5": [4.51, 4.65, 7.98], "In6": [4.07, 1.4, 9.22], "In7": [0.11, 5.47, 0.52], "In9": [-0.09, 9.4, 11.26], "In10": [7.01, 4.73, 10.52], "In11": [10.27, 3.06, 4.9], "In12": [1.74, 4.66, 6.75], "In14": [6.01, 9.55, 2.6], "In15": [7.55, 8.41, 5.34], "In16": [10.3, 1.35, 7.51], "In18": [9.63, 5.18, 8.03], "In19": [0.13, 0.76, 2.78], "In20": [9.64, 8.96, 7.83], "In22": [3.4, 10.27, 0.77], "In23": [5.29, -0.21, 6.1], "In24": [1.45, 6.79, 9.05], "In25": [1.8, 10.03, 8.66], "In27": [1.4, 4.27, 3.13], "In28": [6.09, 1.36, 0.69], "In29": [8.73, 1.99, 10.26], "In30": [10.46, 6.83, 4.99], "In31": [8.76, 10.82, 1.26], "In32": [6.67, 7.38, 8.09], "In33": [0.23, 8.12, 2.59], "In34": [7.12, 10.6, 9.09], "In35": [2.75, 9.51, 4.27], "In37": [3.43, 1.39, 3.05], "In38": [5.37, 7.32, -0.57], "In39": [2.22, 1.43, 6.2], "In40": [2.61, 4.61, 10.93], "In41": [8.08, 8.03, 10.76], "In42": [4.76, 3.06, 5.25], "O44": [1.95, 8.8, 1.4], "O45": [0.29, 8.49, 9.42], "O46": [10.78, 10.21, 1.19], "O47": [9.44, 4.59, 0.31], "O48": [9.68, 8.74, 5.69], "O50": [9.01, 9.72, 9.8], "O51": [7.59, 9.25, 7.39], "O52": [3.96, 1.07, 5.08], "O53": [8.22, 3.78, 9.14], "O55": [7.26, 6.51, 0.23], "O56": [0.01, 10.52, 7.65], "O57": [10.5, 7.59, 0.14], "O59": [6.91, 0.21, 2.26], "O60": [5.05, 2.33, 2.23], "O61": [2.55, 0.59, 8.05], "O63": [7.17, 0.54, 10.85], "O64": [2.86, 3.18, 4.0], "O65": [5.46, 3.0, 9.0], "O67": [6.24, 8.63, 9.76], "O70": [6.48, 7.72, 3.57], "O71": [8.58, 6.9, 8.75], "O73": [7.89, 8.91, 1.29], "O74": [0.47, 4.88, 5.03], "O77": [10.65, 1.94, 9.47], "O78": [1.31, 0.22, 4.61], "O79": [5.72, 7.57, 6.29], "O80": [4.79, 11.45, -0.29], "O81": [4.8, 8.6, 1.0], "O82": [0.18, 6.12, 7.38], "O83": [2.58, 4.99, 8.78], "O86": [9.65, 1.61, 0.91], "O87": [5.53, 11.44, 8.12], "O88": [5.59, 5.94, 9.27], "O89": [2.93, 2.64, 10.5], "O90": [9.62, 1.07, 5.56], "O91": [1.57, 3.82, 0.87], "O92": [9.83, 7.16, 3.05], "O93": [2.77, 8.28, 8.34], "O94": [0.63, 2.63, 6.9], "O96": [0.84, 8.72, 4.53], "O97": [4.04, 10.51, 2.84], "O98": [3.78, 9.65, 6.04], "O99": [2.69, 6.8, 10.83], "O101": [8.3, 1.1, 8.32], "O102": [3.52, 5.99, 6.42], "O103": [3.36, 3.21, 6.79], "O104": [0.09, 5.35, 9.93], "O105": [8.39, 6.44, 5.55], "Cu106": [3.86, 7.95, 6.9]}}, {"charge": "+1", "unpaired_electrons": 0, "carriers": "on or beside the defect", "formation_energy_in_r2scan_ev": -2.01, "correction_included_in_hse06_ev": 0.36, "bonds_of_the_added_Cu": "O at 1.81, O at 1.83, In at 2.64, In at 3.13 Å", "unpaired_electrons_tried_in_either_method": [0, 2], "starts": {"HSE06": 2, "r²SCAN": 20}, "largest_force_ev_per_angstrom": 0.039, "relaxed_positions_of_atoms_that_moved_over_0.15_angstrom": {"In2": [7.95, 7.03, 2.08], "In3": [7.03, 2.65, 7.57], "In4": [1.14, 1.82, 11.27], "In5": [4.48, 4.76, 7.94], "In6": [4.03, 1.54, 9.1], "In7": [0.22, 5.45, 0.41], "In9": [-0.1, 9.35, 11.28], "In11": [10.25, 3.07, 4.89], "In12": [1.7, 4.56, 6.8], "In14": [6.05, 9.6, 2.56], "In15": [7.64, 8.34, 5.2], "In16": [10.29, 1.4, 7.52], "In18": [9.4, 5.34, 7.79], "In19": [0.13, 0.72, 2.78], "In20": [9.58, 9.04, 7.8], "In22": [3.4, 10.3, 0.77], "In23": [5.44, -0.2, 6.07], "In24": [1.31, 6.69, 9.14], "In25": [1.77, 10.01, 8.79], "In26": [5.77, 4.35, 2.07], "In27": [1.37, 4.22, 3.16], "In28": [6.05, 1.43, 0.62], "In29": [8.81, 2.34, 10.3], "In30": [10.59, 6.87, 4.93], "In31": [8.75, 10.89, 1.17], "In32": [6.57, 7.66, 8.01], "In33": [0.2, 8.1, 2.59], "In34": [7.18, 10.8, 9.08], "In35": [2.78, 9.47, 4.26], "In37": [3.49, 1.39, 3.07], "In38": [5.32, 7.6, -0.79], "In39": [2.24, 1.36, 6.19], "In40": [2.65, 4.52, 10.97], "In41": [8.1, 8.06, 10.65], "In42": [4.71, 3.11, 5.31], "O43": [6.83, 10.25, 4.61], "O44": [1.94, 8.83, 1.45], "O45": [0.31, 8.51, 9.35], "O46": [10.75, 10.18, 1.18], "O47": [9.59, 4.34, 0.16], "O48": [9.67, 8.76, 5.7], "O50": [9.05, 9.79, 9.77], "O51": [7.49, 9.52, 7.29], "O52": [4.01, 1.03, 5.08], "O53": [8.08, 3.96, 9.03], "O54": [4.57, 5.52, 0.85], "O55": [7.32, 6.54, 0.07], "O56": [0.02, 10.56, 7.68], "O57": [10.48, 7.55, 0.11], "O58": [1.39, 10.79, 10.7], "O59": [6.9, 0.3, 2.2], "O60": [4.9, 2.46, 2.05], "O61": [2.64, 0.42, 7.99], "O63": [7.19, 0.73, 10.82], "O64": [2.82, 3.12, 4.11], "O65": [5.43, 3.24, 9.17], "O67": [6.28, 8.86, 9.71], "O68": [3.53, 7.61, 3.57], "O70": [6.55, 7.77, 3.44], "O71": [8.53, 7.16, 8.57], "O73": [7.84, 8.99, 1.16], "O77": [10.68, 2.02, 9.46], "O78": [1.35, 0.12, 4.63], "O79": [6.05, 7.3, 6.12], "O80": [4.77, 11.47, -0.36], "O81": [4.69, 8.56, 0.9], "O82": [0.31, 6.19, 7.3], "O83": [2.59, 5.04, 8.84], "O86": [9.69, 1.6, 0.9], "O87": [5.66, 11.79, 8.05], "O88": [5.5, 6.16, 9.17], "O89": [2.82, 2.59, 10.41], "O90": [9.64, 1.07, 5.54], "O91": [1.59, 3.75, 0.94], "O92": [9.72, 7.33, 3.09], "O93": [3.12, 8.21, 9.17], "O94": [0.66, 2.6, 6.88], "O95": [6.11, 4.26, 6.57], "O96": [0.85, 8.65, 4.58], "O97": [4.09, 10.5, 2.82], "O98": [4.05, 9.48, 5.91], "O101": [8.35, 1.25, 8.37], "O102": [3.44, 5.65, 6.28], "O103": [3.43, 3.0, 7.01], "O104": [-0.22, 5.29, 9.74], "Cu106": [3.65, 8.69, 7.48]}}, {"charge": "0", "unpaired_electrons": 1, "carriers": "some spread over the cell", "bonds_of_the_added_Cu": "O at 1.81, O at 1.83, In at 2.64, In at 3.14 Å", "atoms_with_most_spin": [{"atom": "Cu106", "spin": 0.03}], "unpaired_electrons_tried_in_either_method": [1], "starts": {"HSE06": 3, "r²SCAN": 24}, "largest_force_ev_per_angstrom": 0.012, "relaxed_positions_of_atoms_that_moved_over_0.15_angstrom": {"In2": [7.95, 7.03, 2.08], "In3": [7.03, 2.65, 7.57], "In4": [1.14, 1.82, 11.27], "In5": [4.49, 4.76, 7.94], "In6": [4.04, 1.53, 9.11], "In7": [0.22, 5.45, 0.41], "In9": [-0.1, 9.35, 11.28], "In11": [10.25, 3.07, 4.89], "In12": [1.7, 4.57, 6.8], "In14": [6.05, 9.6, 2.56], "In15": [7.64, 8.34, 5.2], "In16": [10.3, 1.4, 7.52], "In18": [9.41, 5.34, 7.79], "In19": [0.13, 0.72, 2.79], "In20": [9.58, 9.04, 7.8], "In22": [3.4, 10.3, 0.77], "In23": [5.44, -0.21, 6.07], "In24": [1.32, 6.69, 9.14], "In25": [1.78, 10.01, 8.79], "In26": [5.77, 4.36, 2.06], "In27": [1.38, 4.22, 3.16], "In28": [6.05, 1.43, 0.62], "In29": [8.81, 2.33, 10.3], "In30": [10.6, 6.88, 4.93], "In31": [8.75, 10.89, 1.17], "In32": [6.57, 7.65, 8.01], "In33": [0.2, 8.1, 2.6], "In34": [7.18, 10.79, 9.08], "In35": [2.78, 9.47, 4.27], "In37": [3.49, 1.39, 3.06], "In38": [5.32, 7.58, -0.77], "In39": [2.24, 1.36, 6.19], "In40": [2.65, 4.52, 10.97], "In41": [8.1, 8.06, 10.65], "In42": [4.72, 3.1, 5.3], "O43": [6.83, 10.25, 4.61], "O44": [1.94, 8.83, 1.45], "O45": [0.31, 8.51, 9.36], "O46": [10.75, 10.18, 1.18], "O47": [9.58, 4.35, 0.16], "O48": [9.67, 8.76, 5.7], "O50": [9.05, 9.79, 9.77], "O51": [7.49, 9.52, 7.3], "O52": [4.01, 1.02, 5.08], "O53": [8.08, 3.96, 9.02], "O54": [4.58, 5.54, 0.83], "O55": [7.32, 6.54, 0.08], "O56": [0.02, 10.56, 7.68], "O57": [10.48, 7.55, 0.11], "O58": [1.39, 10.79, 10.7], "O59": [6.9, 0.3, 2.2], "O60": [4.89, 2.47, 2.04], "O61": [2.63, 0.43, 8.0], "O63": [7.19, 0.72, 10.82], "O64": [2.82, 3.12, 4.11], "O65": [5.43, 3.23, 9.16], "O67": [6.28, 8.85, 9.72], "O70": [6.54, 7.76, 3.44], "O71": [8.53, 7.16, 8.58], "O73": [7.84, 8.99, 1.16], "O77": [10.68, 2.02, 9.46], "O78": [1.35, 0.12, 4.63], "O79": [6.04, 7.31, 6.13], "O80": [4.78, 11.47, -0.36], "O81": [4.7, 8.56, 0.91], "O82": [0.31, 6.19, 7.31], "O83": [2.59, 5.03, 8.85], "O86": [9.69, 1.6, 0.91], "O87": [5.65, 11.78, 8.05], "O88": [5.51, 6.15, 9.17], "O89": [2.82, 2.58, 10.42], "O90": [9.64, 1.07, 5.54], "O91": [1.59, 3.75, 0.94], "O92": [9.71, 7.34, 3.09], "O93": [3.11, 8.19, 9.18], "O94": [0.66, 2.6, 6.88], "O95": [6.11, 4.26, 6.57], "O96": [0.85, 8.64, 4.59], "O97": [4.09, 10.5, 2.82], "O98": [4.04, 9.48, 5.91], "O101": [8.35, 1.24, 8.37], "O102": [3.44, 5.68, 6.29], "O103": [3.43, 3.02, 6.99], "O104": [-0.22, 5.29, 9.74], "Cu106": [3.64, 8.67, 7.48]}}, {"charge": "−1", "unpaired_electrons": 0, "carriers": "some spread over the cell", "bonds_of_the_added_Cu": "O at 1.81, O at 1.84, In at 2.64, In at 3.13 Å", "unpaired_electrons_tried_in_either_method": [0], "starts": {"HSE06": 3, "r²SCAN": 20}, "largest_force_ev_per_angstrom": 0.009, "relaxed_positions_of_atoms_that_moved_over_0.15_angstrom": {"In2": [7.95, 7.03, 2.08], "In3": [7.04, 2.65, 7.57], "In4": [1.14, 1.82, 11.27], "In5": [4.49, 4.76, 7.94], "In6": [4.04, 1.52, 9.12], "In7": [0.22, 5.45, 0.41], "In9": [-0.1, 9.35, 11.28], "In11": [10.25, 3.07, 4.89], "In12": [1.7, 4.57, 6.8], "In14": [6.05, 9.59, 2.55], "In15": [7.64, 8.33, 5.2], "In16": [10.3, 1.41, 7.52], "In18": [9.41, 5.35, 7.78], "In19": [0.14, 0.72, 2.79], "In20": [9.58, 9.05, 7.8], "In22": [3.41, 10.3, 0.77], "In23": [5.45, -0.22, 6.08], "In24": [1.32, 6.69, 9.15], "In25": [1.78, 10.0, 8.79], "In26": [5.77, 4.37, 2.06], "In27": [1.38, 4.22, 3.16], "In28": [6.05, 1.44, 0.62], "In29": [8.81, 2.34, 10.31], "In30": [10.61, 6.89, 4.93], "In31": [8.75, 10.9, 1.18], "In32": [6.56, 7.66, 8.02], "In33": [0.2, 8.11, 2.6], "In34": [7.18, 10.79, 9.09], "In35": [2.78, 9.48, 4.28], "In37": [3.49, 1.39, 3.07], "In38": [5.32, 7.56, -0.76], "In39": [2.25, 1.37, 6.19], "In40": [2.66, 4.52, 10.97], "In41": [8.1, 8.06, 10.65], "In42": [4.73, 3.09, 5.3], "O43": [6.84, 10.24, 4.61], "O44": [1.94, 8.83, 1.44], "O45": [0.31, 8.51, 9.36], "O46": [10.75, 10.18, 1.18], "O47": [9.59, 4.35, 0.16], "O48": [9.66, 8.77, 5.71], "O50": [9.04, 9.8, 9.78], "O51": [7.48, 9.52, 7.3], "O52": [4.02, 1.01, 5.09], "O53": [8.09, 3.96, 9.02], "O54": [4.59, 5.55, 0.82], "O55": [7.32, 6.54, 0.08], "O56": [0.01, 10.56, 7.69], "O57": [10.48, 7.55, 0.12], "O58": [1.39, 10.8, 10.7], "O59": [6.9, 0.31, 2.21], "O60": [4.88, 2.48, 2.03], "O61": [2.64, 0.43, 8.0], "O63": [7.19, 0.73, 10.82], "O64": [2.82, 3.11, 4.12], "O65": [5.43, 3.23, 9.16], "O67": [6.27, 8.85, 9.73], "O70": [6.54, 7.75, 3.44], "O71": [8.53, 7.17, 8.58], "O73": [7.84, 9.0, 1.17], "O77": [10.68, 2.03, 9.46], "O78": [1.35, 0.12, 4.63], "O79": [6.06, 7.29, 6.13], "O80": [4.79, 11.47, -0.37], "O81": [4.7, 8.57, 0.92], "O82": [0.32, 6.2, 7.31], "O83": [2.59, 5.03, 8.85], "O86": [9.7, 1.6, 0.91], "O87": [5.65, 11.78, 8.05], "O88": [5.52, 6.15, 9.16], "O89": [2.82, 2.58, 10.42], "O90": [9.64, 1.07, 5.54], "O91": [1.6, 3.75, 0.95], "O92": [9.7, 7.36, 3.1], "O93": [3.11, 8.18, 9.19], "O94": [0.67, 2.61, 6.89], "O95": [6.11, 4.25, 6.57], "O96": [0.85, 8.64, 4.6], "O97": [4.09, 10.5, 2.82], "O98": [4.05, 9.47, 5.92], "O101": [8.35, 1.24, 8.37], "O103": [3.43, 3.02, 6.99], "O104": [-0.22, 5.29, 9.74], "Cu106": [3.64, 8.65, 7.49]}}]}